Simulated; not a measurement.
{"formula": "C22H30CoN12O8", "space_group": "P-1", "property": "band gap", "method": {"name": "HSE06, without phonons or spin–orbit coupling", "program": "dft", "known_error": "In our tests on 44 magnetic insulators of 3d metals, HSE06 missed the measured gap, mostly an edge of absorption, by 0.7 eV on average, and was usually too wide."}, "notes": ["Excitations within a partly filled d shell can absorb light far below this gap.", "The remaining notes are on the crystal's structure and ground state.", "r²SCAN+rVV10 can choose the wrong magnetic order, or give one to a crystal that really has none."], "caution": "The crystal's structure or ground state is in some doubt; see the notes after the results.", "structure": {"cell": {"a": 8.326, "b": 8.747, "c": 9.669, "alpha": 84.87, "beta": 86.27, "gamma": 67.52}, "sites": [["Co", "1a", 0, 0, 0], ["C", "2i", 0.0589, 0.3556, 0.6326], ["C", "2i", 0.1361, 0.6352, 0.9542], ["C", "2i", 0.1929, 0.1969, 0.4295], ["C", "2i", 0.2267, 0.4657, 0.9748], ["C", "2i", 0.2795, 0.6877, 0.1285], ["C", "2i", 0.3346, 0.7335, 0.4903], ["C", "2i", 0.3489, 0.4068, 0.0775], ["C", "2i", 0.3519, 0.127, 0.3513], ["C", "2i", 0.3576, 0.3138, 0.5689], ["C", "2i", 0.376, 0.52, 0.1556], ["C", "2i", 0.5004, 0.8476, 0.6186], ["O", "2i", 0.0294, 0.9933, 0.7798], ["O", "2i", 0.0545, 0.1829, 0.4094], ["O", "2i", 0.2107, 0.0694, 0.0091], ["O", "2i", 0.3548, 0.3947, 0.666], ["N", "2i", 0.1605, 0.7453, 0.0299], ["N", "2i", 0.2081, 0.2875, 0.5368], ["N", "2i", 0.3714, 0.9284, 0.7061], ["N", "2i", 0.3946, 0.0285, 0.2434], ["N", "2i", 0.4406, 1.0026, 0.7889], ["N", "2i", 0.4958, 0.7537, 0.5152], ["H", "2i", 0.0175, 0.0651, 0.2781], ["H", "2i", 0.0546, 0.6466, 0.415], ["H", "2i", 0.0427, 0.4813, 0.6523], ["H", "2i", 0.0396, 0.6861, 0.8751], ["H", "2i", 0.0801, 0.2791, 0.7304], ["H", "2i", 0.1521, 0.9639, 0.7464], ["H", "2i", 0.2041, 0.3822, 0.9098], ["H", "2i", 0.2397, 0.8485, 0.4443], ["H", "2i", 0.2745, 0.0424, 0.0964], ["H", "2i", 0.2992, 0.0552, 0.9323], ["H", "2i", 0.2982, 0.78, 0.1862], ["H", "2i", 0.2811, 0.6992, 0.5884], ["H", "2i", 0.3645, 0.6354, 0.4201], ["H", "2i", 0.4249, 0.2753, 0.0932], ["H", "2i", 0.4746, 0.4818, 0.233]], "relaxed_in": "r²SCAN+rVV10", "starting_structure": "a measured one from the Crystallography Open Database"}, "values": {"band_gap_eV": 4.16, "gap_type": "direct", "valence_top_at": "Γ", "conduction_bottom_at": "Γ", "least_direct_gap_eV": 4.16}, "ground_state": {"method": "r²SCAN+rVV10", "program": "dft", "energy_above_hull_meV_per_atom": 190, "band_gap_eV": 1.74, "magnetic_order": "ferromagnetic", "kind_of_order_is_decided_in_this_method": false}, "notes_on_the_results": {"notes": ["Both edges belong to the minority spin.", "The remaining notes are on the crystal's structure and ground state.", "Its volume ends 8% smaller than in the measured structure from which it began. The calculation leaves out thermal and zero-point expansion.", "The magnetic order is undecided, since the lowest states are too close to rank with confidence. The spins lie 8.3 Å or more apart and hardly couple, so they would be paramagnetic at all but the lowest temperatures."]}, "run_times": {"this_property": ["HSE06 single point with band energies (73 atoms, 18 k-points, bands at 6 k-points, spin-polarised): 2.2 min on 32 vCPUs (Intel Xeon)."]}}